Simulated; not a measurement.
{"material": "amorphous SiO₂/largely crystalline HfO₂ with an oxide layer of Sr", "family": "dipole layers between amorphous silica and largely crystalline hafnia", "design": {"dopant": "Sr", "codopant": null, "share": 50}, "added_cations_1e14_per_cm2": {"Sr": 7.26}, "method": "Learned potentials made this structure. NEP89 quenched the two films, and PET-MAD relaxed them, and then, with every mass set to 25 u, melted the middle of the stack at 5000 K, held it at 3200 K for 4.5 ps, cooled it to 1400 K in 9 ps and then to 100 K, and relaxed it. r²SCAN in our DFT code at 500 eV (PAW, Γ point, dipole correction) then relaxed it for up to 12 steps, towards 0.12 eV/Å. Atoms tagged 0 stayed where the potentials put them, and those tagged 2 moved as one body. The undoped stacks' and crystalline oxides' values were calculated beforehand in our DFT code, with the same PAW files. A threshold shift is the vacuum step of a blank, which is the same stack with a layer of HfO₂, less this stack's.", "check_against_measurements": {"summary": "This method missed its check against measured shifts twice. At first, against the stack with no layer, only three of La, Al, Y, Mg and Sc had the right sign, where four were asked. The blank was brought in after that, and Ti, Ta, Sr and three lanthanides were tried, the last with Y standing in for them in the melt. Differences between layers were then 0.32 V off (root mean square), where 0.25 was allowed and predicting no change gives 0.44. Against the blank, ten of the 11 shifts were too negative, and two of the three measured as positive weren't reproduced. The most negative shift was about twice the largest reported for it, and for the four new elements with negative measured shifts, differences were no better than predicting none. So the check supports a large change's direction, and not its size. Most measured doses are unknown, and two values are inferred from abstracts. The other elements, and the gap, thickness and energy, are unchecked.", "properties": {"threshold shift": {"bar": "missed, with differences between layers 0.32 V off, where 0.25 was allowed and predicting no change gives 0.44, and two of three measured positive shifts not reproduced", "least_change_taken_as_resolved": "0.75 V"}}}, "limits": "There is no silicon channel, gate metal or fixed charge, and the layer was put at the interface by hand. The potentials have no explicit long-range electrostatics. PET-MAD's energies favour large dipoles more than r²SCAN's do, so it probably exaggerates differences between layers. The slab's free faces can set its gap. The melt's height is fixed by an assumed volume for each oxide, which the added thickness mostly repeats.", "zero_of_the_shifts": "The blank only adds HfO₂ to HfO₂, which should shift nothing, yet its vacuum step lies 0.26 ± 0.05 V from that of the stack with no layer, for an unknown cause. So the zero of these shifts is unsure by about that much, and those from the blank were mostly more negative than the measured ones.", "cells": 127, "threshold_shift_V": {"mean": -1.185, "standard_error": 0.085}, "added_thickness_angstrom": {"mean": 2.494, "standard_error": 0.023}, "slab_gap_r2SCAN_plus_HSE06_opening_eV": {"mean": 4.649, "standard_error": 0.049}, "energy_per_cation_from_crystalline_oxide_eV": {"mean": -1.095, "standard_error": 0.03}, "single_cells_shifts_V": [-0.29, -2.23, -0.51, -1.39, -0.87, -1.84, -1.04, -2.23, -0.29, 0.67, -1.67, -1.58, -0.87, -0.89, -1.78, -1.7, -1.34, -2.97, 0.72, -2.27, -2.33, 0.03, -2.58, 0.1, -1.36, 0.47, -0.58, -1.67, -2.9, 0.34, -0.71, -0.95, -2.02, -2.39, -0.57, -1.84, -1.93, 0.71, -2.69, -1.94, -0.38, -0.76, -1.15, -1.59, -1.81, -1.3, -0.28, 0.18, -1.3, -1.31, 0.54, -1.64, -1.5, -2.59, -0.29, -1.96, 0.01, -1.61, -1.13, -2.38, -0.53, -1.79, 0.04, -1.21, -1.05, -0.95, 0.87, -1.78, -1.19, -1.45, -0.69, 0.3, -1.32, -2.48, -2.93, -2.19, 0.32, -1.53, -1.87, -2.19, 1.03, -3.27, -2.14, -0.19, -1.83, -1.79, -2.81, -1.73, -0.99, -1.05, -1.68, -0.07, -0.7, -0.71, -2.11, -1.33, -0.55, -1.51, -2.0, -2.29, -1.65, -0.43, -0.18, -0.63, -1.69, -1.56, -0.13, -1.5, -2.08, -0.28, -2.51, -2.24, -0.87, -0.39, -0.71, -0.47, -1.5, -0.54, -1.28, -0.11, -1.05, -2.21, -1.5, -2.22, -0.82, 1.35, -0.48], "report": "Means over 127 cells, each ± its standard error. Learned potentials melted, quenched and relaxed them, and r²SCAN relaxed their middles further.\nLeft out: 1 because an atom of the melt reached an outer face.\nThreshold shift from the blank: −1.18 ± 0.09 V. Single cells scatter by 0.96 V, with quartiles of −1.84, −1.31 and −0.52 V.\nThat is a dipole of −0.43 ± 0.03 D for each added cation, counted positive where the hafnia's side is positive.\nFrom the stack with no layer, the shift would be −0.91 ± 0.09 V. The check against measurements didn't settle which zero is better.\nFormal ionic charges on the same atoms, with no electronic screening, would give −1.00 ± 0.37 V from the blank.\nIn 4 of the cells, HSE06 at fixed atoms moves the shift by +0.00 ± 0.02 V. That isn't included.\nMeasured with Sr alone, in other stacks: the most negative of five caps of unknown dose (Kirsch et al., Applied Physics Letters, 2008), whose shifts were 0.25 to 0.6 V in size (Sivasubramani et al., VLSI Symposium 2007).\nSr: effective coordination number 5.2, with Sr–O bonds of 2.52 Å. Of its oxygens, 54% also bind Si and 55% Hf. Its depths have a standard deviation of 2.1 Å.\nAgainst the stack with no layer, Si–O–Si bridges change by −1.6 ± 0.2 a cell, and oxygens on just one Si by +3.3 ± 0.3. Against the blank, whose HfO₂ itself opens about two bridges, they change by +0.5 ± 0.2 and −0.8 ± 0.3.\nCells with an O–O bond: 1.\nThickness added to the stack with no layer: +2.49 ± 0.02 Å. The melt was held 2.56 Å taller, by an assumed 35.3 Å³ for each added cation with its oxygen, so this thickness mostly repeats an input.\nGap of the whole slab: 4.65 ± 0.05 eV, against 5.09 in the blank. It is r²SCAN's mean of 3.65 eV, plus the 0.99 eV that HSE06 adds in 4 of the cells.\nIn r²SCAN the highest filled state lies 94% on O, with 25% in the two unmelted outer layers. In r²SCAN the lowest empty state lies 57% on O, 21% on Hf, 12% on Si, 10% on Sr, with 50% in the two unmelted outer layers. A state's shares are as our DFT code divides it among the atoms, and another division would give other shares.\nEnergy to take in a cation from SrO (space group 225, relaxed in r²SCAN in VASP): −1.10 ± 0.03 eV. It includes what the fast quench leaves in the glass.\nr²SCAN's root mean square force on the melted atoms was 0.28 eV/Å before it relaxed them. The largest force left in a cell has a median of 0.10 eV/Å, and is at most 1.70.", "run_times": ["melt and quench of 2 cells with the learned potential PET-MAD, 64 runs (160 atoms): 2,060 to 5,392 s each on 4 vCPUs (AMD EPYC, Intel Xeon).", "r²SCAN relaxation in our DFT code, 127 runs (160 atoms): 83 to 706 s each on 16 vCPUs (AMD EPYC, Intel Xeon).", "HSE06 single point in our DFT code, 4 runs (160 atoms): 406 to 810 s each on 16 vCPUs (AMD EPYC, Intel Xeon)."]}